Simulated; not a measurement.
{"formula": "CaLu2O4", "space_group": "Cmcm", "property": "Seebeck coefficient against doping and temperature", "of": {"carriers": "holes"}, "method": {"name": "Boltzmann equation at a constant relaxation time, on r²SCAN's bands with spin–orbit coupling", "program": "The DFT code and BoltzTraP2 26.3.1", "known_error": "In our only tests with gaps over 1 eV in r²SCAN, on three oxides and TiCoSb, whose gaps reach 2.2 eV, it fell short of all 14 measured coefficients, typically by a third. Our checks add no k-points between the lines that a note describes, so a value can occasionally be off by several times what they show, above all where many bands cross near an edge, as in a supercell."}, "notes": ["r²SCAN puts lutetium's filled 4f level too high, which may make the holes too heavy. In our tests on 66 wide-gap oxides of Lu, their conductivity mass in r²SCAN was typically 1.5 times that on HSE06's bands, and in 20 it was over twice that.", "Each mass is that of one parabolic band with as many holes and the same conductivity or Seebeck coefficient.", "The values without an axis are for grains of all orientations side by side.", "While one sign of carrier conducts, the coefficient depends on how the relaxation time changes with energy, and not on its length. The second set of values has scattering in proportion to the density of states, which in doped crystals missed measurements by more, nearly always falling short, and sometimes had the wrong sign.", "Doping only moves the Fermi level in the static crystal's bands, which is crude at 10²¹ per cm³. Phonon drag and polarons are left out, and whether the crystal can be so doped or so heated isn't calculated.", "The remaining notes are on the crystal's structure and ground state.", "The gap in r²SCAN is typically 20 to 30% too narrow, by our tests."], "caution": "Some of these results are doubtful; see the notes after them.", "values": {"net_doping_per_cm3": [1e+18, 1e+19, 1e+20, 1e+21], "seebeck_coefficient_microvolt_per_K": {"300 K": [633, 435, 242, 82], "600 K": [725, 527, 331, 151], "900 K": [785, 587, 390, 202]}, "seebeck_coefficient_with_scattering_by_density_of_states_microvolt_per_K": {"300 K": [580, 383, 194, 40], "600 K": [666, 467, 271, 88], "900 K": [718, 519, 322, 132]}, "seebeck_coefficient_by_axis_microvolt_per_K": {"a": {"300 K": [674, 476, 283, 118], "600 K": [786, 587, 390, 207], "900 K": [847, 648, 451, 259]}, "b": {"300 K": [635, 438, 245, 85], "600 K": [727, 528, 332, 150], "900 K": [786, 587, 390, 202]}, "c": {"300 K": [628, 430, 236, 75], "600 K": [714, 515, 319, 137], "900 K": [769, 570, 373, 184]}}, "conductivity_over_relaxation_time_1e18_per_ohm_m_s": {"300 K": [0.013, 0.13, 1.3, 10], "600 K": [0.01, 0.1, 1.0, 8.7], "900 K": [0.008, 0.08, 0.79, 7.1]}, "conductivity_over_relaxation_time_by_axis_1e18_per_ohm_m_s": {"a": {"300 K": [0.0035, 0.035, 0.36, 4.3], "600 K": [0.0041, 0.041, 0.42, 4.5], "900 K": [0.0043, 0.043, 0.43, 4.4]}, "b": {"300 K": [0.0061, 0.061, 0.59, 5.1], "600 K": [0.0049, 0.049, 0.48, 4.2], "900 K": [0.0038, 0.038, 0.38, 3.4]}, "c": {"300 K": [0.03, 0.3, 2.9, 22], "600 K": [0.022, 0.22, 2.1, 18], "900 K": [0.016, 0.16, 1.6, 13]}}, "fermi_level_below_the_valence_band_top_eV": {"300 K": [-0.13, -0.07, 0.0, 0.1], "600 K": [-0.31, -0.2, -0.07, 0.07], "900 K": [-0.53, -0.35, -0.17, 0.02]}, "conductivity_mass_in_electron_masses": {"300 K": [2.2, 2.2, 2.2, 2.7], "600 K": [2.7, 2.7, 2.8, 3.2], "900 K": [3.5, 3.5, 3.6, 4.0]}, "seebeck_mass_in_electron_masses": {"300 K": [3.0, 3.0, 3.0, 2.9], "600 K": [3.0, 3.0, 3.0, 3.1], "900 K": [3.2, 3.2, 3.2, 3.3]}, "highest_power_factor_over_relaxation_time_1e10_W_per_m_K2_s": {"300 K": 9.0, "600 K": 20, "900 K": 29}, "doping_at_that_power_factor_per_cm3": {"300 K": 3e+20, "600 K": 9e+20, "900 K": 1e+21}, "seebeck_coefficient_at_that_power_factor_microvolt_per_K": {"300 K": 156, "600 K": 159, "900 K": 202}, "gap_of_these_bands_eV": 3.35}, "structure": {"cell": {"a": 3.231, "b": 10.742, "c": 10.746}, "sites": [["Ca", "4c", 0, 0.1129, 0.25], ["Lu", "8f", 0, 0.3675, 0.074], ["O", "4a", 0, 0, 0], ["O", "4c", 0, 0.4622, 0.25], ["O", "8f", 0, 0.267, 0.6127]], "relaxed_in": "r²SCAN", "starting_structure": "a guess, made by putting other elements into a known structure and scaling its cell"}, "ground_state": {"method": "r²SCAN", "program": "dft", "energy_above_hull_meV_per_atom": 44, "magnetic_order": "none"}, "notes_on_the_results": {"notes": ["The bands have a gap of 3.35 eV, against a gap of 3.48 eV without spin–orbit coupling.", "Within 0.3 eV of their top, the valence bands have maxima at Γ (one valley), at Γ (one valley, 0.18 eV lower), at Γ (one valley, 0.23 eV lower), at Γ (one valley, 0.27 eV lower) and further off at other points. Valleys with a barrier of under 15 meV between them count as one. Where two bands cross, the interpolation can make the crossing look like a valley.", "The sums count the calculated bands' states within 1.2 eV of the band edges, with BoltzTraP2's limit on the Fermi function's argument (fd._FD_XMAX) set to 60. For the second set, our script finds the mean squared velocity at each energy in bins of 0.005 meV, on up to eight randomly shifted k-meshes.", "BoltzTraP2 interpolated the bands from 792 k-points that symmetry leaves distinct, and misses further points near the edges by about 1 meV. The crystal's lattice planes lie up to 10.7 Å apart, so each k-point near a band edge was put on a line of 16 across the zone, at right angles to those planes. As a check, the sums were repeated with lines of half as many, and with a Fourier series that is smoother from one line to the next, each time with other random shifts. That changes the given tables of Seebeck coefficients and conductivities by 2% or less, with a coefficient's size taken as at least 86 μV/K and at most 500.", "The highest power factor is sought among the dopings of 10¹⁷ to 10²¹ per cm³ that give the coefficient the carriers' own sign, and leave the Fermi level within 0.5 eV of the gap. At 900 K it is still rising at one of those limits.", "The remaining notes are on the crystal's structure and ground state.", "Another structure of this formula, a measured one (COD 2002246) in space group Pnma, lies 12 meV per atom below the crystal."]}, "run_times": {"this_property": ["r²SCAN+SOC single point with band energies, 3 runs (14 atoms, 80 k-points): from 40 s (bands at 41 k-points) to 65 s (bands at 119 k-points) on 16 vCPUs (Intel Xeon), summing to 2.6 min.", "r²SCAN+SOC single point with band energies, 3 runs (14 atoms, 80 k-points): from 73 s to 98 s (both of those: bands at 209 k-points) on 16 vCPUs (Intel Xeon), summing to 4.3 min.", "BoltzTraP2, band interpolation and Boltzmann transport, 3 runs (14 atoms, 18 bands): from 38 s (430 irreducible k-points) to 77 s (792 irreducible k-points) on 4 vCPUs (Intel Xeon), summing to 2.6 min.", "BoltzTraP2, band interpolation and search for valleys (14 atoms, 18 bands, 170 irreducible k-points): 3 s on 4 vCPUs (AMD EPYC).", "Together these used 2.0 vCPU-hours."]}}